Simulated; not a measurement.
{"formula": "CsClO3", "space_group": "R3m", "property": "relaxed structure and formation energy", "method": {"name": "r²SCAN", "program": "dft", "known_error": "On oxides and halides in our tests, it missed measured formation enthalpies by 0.07 eV per atom and volumes by 1% on average. Its competing phases and elements may have used one too. Put on one zero, their energies agreed within 0.13 meV per atom in nine of ten, but about one magnetic run in fifty ended in another state."}, "notes": ["A learned potential took the relaxation's first steps, and DFT finished it. No distortion of lower symmetry was looked for, except any that an order of spins or orbitals brings, so the crystal may be unstable against one.", "The hull is built from a list of measured and predicted phases of these elements, in the same method. Most of those were relaxed by a learned potential and then loosely by DFT, which in a few left the potential's cell as it was.", "The formation energy is relative to bcc Cs, Cl₂ molecules and O₂ molecules.", "The gap in r²SCAN is typically 20 to 30% too narrow, by our tests."], "structure": {"cell": {"a": 6.434, "c": 8.211}, "sites": [["Cs", "3a", 0, 0, 0], ["Cl", "3a", 0, 0, 0.4644], ["O", "9b", 0.1241, 0.8759, 0.3953]], "relaxed_in": "r²SCAN", "before_relaxation": {"source": "a measured one from the Crystallography Open Database", "space_group": "R3m", "cell": {"a": 6.424, "c": 8.254}, "sites": [["Cs", "3a", 0, 0, 0], ["Cl", "3a", 0, 0, 0.4652], ["O", "9b", 0.1237, 0.8763, 0.3979]]}}, "values": {"formation_energy_eV_per_atom": -0.826, "energy_above_hull_meV_per_atom": 90, "cohesive_energy_eV_per_atom": 2.93, "band_gap_eV": 5.79, "gap_is_direct": true, "least_direct_gap_eV": 5.79, "density_g_per_cm3": 3.66, "volume_Å3_per_atom": 19.62, "magnetic_order": "none", "dimensions_of_bonding": 3, "is_polar": true, "nearest_neighbours_Å": {"Cl–O": 1.49, "Cs–O": 3.23}, "neighbours": {"Cs": "12 O (3 at 3.23, 6 at 3.29 and 3 at 3.53 Å) [distorted CsO₁₂ cuboctahedron]", "Cl": "3 O at 1.49 Å", "O": "1 Cl at 1.49 Å and 4 Cs (1 at 3.23, 2 at 3.29 and 1 at 3.53 Å)"}, "shortest_distances_of_other_pairs_Å": {"Cs–Cl": 3.81}, "lowest_mixture_of_other_formulas": [{"formula": "O2", "space_group": "C2/m", "share_of_atoms": 0.6, "formation_energy_eV_per_atom": -0.028, "structure_is_from": "the Materials Project"}, {"formula": "CsCl", "space_group": "Pm-3m", "share_of_atoms": 0.4, "formation_energy_eV_per_atom": -2.248, "structure_is_from": "the Materials Project"}], "energy_above_that_mixture_meV_per_atom": 90}, "measured": ["Measured at 298 K: a = 6.424 Å and c = 8.254 Å (doi:10.15488/4740; COD 3000228). The relaxed volume is 0.2% smaller. In the measured cell, the relaxed fractional coordinates put every atom within 0.02 Å of its measured place.", "The measured enthalpy of formation is −0.853 eV per atom, at 298 K, taken here to be of the form with space group R3m (assessed by Wagman et al., NBS Technical Note 270-8, 1981).", "The measured refractive index is 1.508, for light polarised along c, on a powder (Swanson et al., NBS Circular 539, 1959).", "The measured refractive index is 1.587, for light polarised in the basal plane, on a powder (Swanson et al., NBS Circular 539, 1959).", "A measured enthalpy of formation is usually for about 298 K, and from the elements in their standard states. It includes zero-point motion and the heat that the compound and its elements take up from 0 K, which a calculated formation energy leaves out.", "Measured: density 3.57 g/cm³.", "Measured: density 3.57 g/cm³ (hexagonal, 298 K).", "Measured: density 3.626 g/cm³ (293 K).", "Measured: formation enthalpy -395.8 kJ/mol (single crystal, 298 K).", "Measured: volume 19.67 Å³/atom (298 K, diffraction)."], "notes_on_the_results": {"notes": ["Another structure of this formula, one from the Materials Project in space group Pmn2_1, lies 1 meV per atom above the crystal, which counts as a tie, and has nearly the same volume.", "The relaxed crystal is itself among the listed phases, one from the Materials Project, and the Materials Project or the COD lists a sample in its space group.", "No moments survive from a start with parallel spins.", "The band gap is direct, at the zone-boundary point k = (0, 0, 1.5). Here k is in the reciprocal axes of the conventional cell."]}, "run_times": {"relaxation_and_ground_state": ["r²SCAN single point, 2 runs (5 atoms): 8 s (108 k-points, spin-polarised) and 11 s (500 k-points) on 4 vCPUs (AMD EPYC).", "r²SCAN relaxation (5 atoms, 108 k-points, 6 steps): 10 s on 4 vCPUs (AMD EPYC).", "r²SCAN single point with band energies, 2 runs (5 atoms, 108 k-points): 9 s (bands at 15 k-points) and 11 s (bands at 102 k-points) on 4 vCPUs (AMD EPYC).", "Together these used 3.3 vCPU-minutes."]}}